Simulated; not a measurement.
{"material": "AlN with La on 33.3% of the cation sites, stress-free", "wanted": "its permittivity, stiffness and piezoelectric constants", "series": ["AlN with 16 X on cation sites, in a cell of 48 formula units, stress-free: the element X changes", "AlN with n La on cation sites, in a cell of 48 formula units, stress-free: the number n changes"], "method": "Plane-wave PAW DFT in our DFT code, at 0 K, in a neutral periodic cell of 48 formula units, Al32La16N48, with a smooth cutoff centred at 570 eV (510 in HSE06). Structures were searched with the learned potential PET-MAD, and relaxed on the forces of r²SCAN+rVV10. The cations are in one fixed quasi-random arrangement. The cell's a and c are relaxed, and it keeps its hexagonal shape. Values in r²SCAN, PBEsol, LDA and HSE06 are each relaxed again in that functional, on its own lattice. Gaps are between the last filled and the first empty level on four k-points that include Γ, after a search for lower electronic states. Optical permittivities and Born charges are by perturbation theory, on k-points that our DFT code refines. The ions' harmonic response, the stiffness and the Berry phases are by finite differences on the k-point (¼, ¼, ¼), and in HSE06 on those four points.", "definitions": "Permittivities are relative and at fixed strain, stiffnesses are at fixed field, and piezoelectric constants are the proper ones. All are those of one domain, with no part from moving walls, hopping defects or a change of phase. Axis 3 is c, from a cation to the anion that it bonds along c, and the tensors are averaged about it. d33f = e33/C33 and e31f = e31 − e33·C13/C33 are a clamped film's, kt² = e33²/(e33² + ε₀·ε33·C33), and the sound speed is the longitudinal one at open circuit. The effective polar frequency is that at which one vibration with all the Born charges' strength would give the ions' part of the permittivity. The shifts are means along axis 3, for a field or a strain along it, and linearity is tested only there. Coordinations are Hoppe's effective ones.", "known_errors": ["Mean errors of r²SCAN+rVV10 against measurements at room temperature, with marks that were set beforehand: undoped wurtzites' stiffness, 5% on 15 values (mark 10%); undoped wurtzites' piezoelectric constants, 17% on 6 values (mark 20%); undoped wurtzites' static permittivity, 8% on 5 values (mark 15%); AlScN's stiffness, 5% on 14 values (mark 10%) and 8% on 6 changes with doping (mark 50%); AlScN's piezoelectric constants e, 10% on 11 values (mark 20%) and 22% on 2 changes with doping (mark 50%); AlScN's piezoelectric constants d, 13% on 7 values (mark 30%); d33 in wurtzite alloys other than AlScN, 57% on 4 values (mark 30%), which misses; their gain in d33, 37% on 6 changes with doping (mark 50%); AlN alloys' coupling, 36% on 7 values (mark 30%) and 65% on 2 changes with doping (mark 50%), which misses; AlN alloys' sound speed, 6% on 5 values (mark 7%) and 20% on 3 changes with doping (mark 50%); AlN alloys' static permittivity, 19% on 8 values (mark 20%); wurtzites' optical permittivity, 12% on 11 values (mark 10%) and 37% on 5 changes with doping (mark 50%), which misses.", "For AlN and its alloys alone, the sizes were off by these amounts: static permittivity −35 to +15% (9 values); constants e −13 to +24% (14 values); constants d −22 to +28% (9 values); coupling −4 to +94% (7 values); stiffness −16 to +14% (19 values); optical permittivity −6 to −3% (3 values).", "Most alloys' measured values are films' or resonators', and laboratories differ by up to about half, so that error may not all be the method's. Strained films, GaN's piezoelectric constants and hosts other than AlN, GaN and ZnO weren't checked against measurements.", "Against denser k-meshes, in three alloys, the semilocal permittivities, stiffnesses and e33 moved by 0.2% at most, and the shears' e by under 2%.", "In 8 polar cells VASP, along our DFT code's patterns of shifts, differed on average by 12.6% in the ions' part of ε33, 1.2% in e33 and 0.3% in C33.", "In 12 nitride alloys, the standard deviation between two or three quasi-random arrangements was 0 to 8% in e33, 1 to 12% in d33f and 0 to 5% in ε33."], "phases": {"wurtzite": {"static_permittivity_33": {"r²SCAN+rVV10": 17.79, "r²SCAN": 18.02, "PBEsol": 18.71, "LDA": 18.4, "HSE06": 17.49}, "static_permittivity_11": {"r²SCAN+rVV10": 16.01, "r²SCAN": 15.97, "PBEsol": 16.92, "LDA": 16.89, "HSE06": 15.17}, "optical_permittivity_33": {"r²SCAN+rVV10": 6.0, "r²SCAN": 5.95, "PBEsol": 6.64, "LDA": 6.6, "HSE06": 5.59}, "optical_permittivity_11": {"r²SCAN+rVV10": 6.03, "r²SCAN": 5.97, "PBEsol": 6.69, "LDA": 6.67, "HSE06": 5.59}, "e33_C_per_m2": {"r²SCAN+rVV10": 1.15, "r²SCAN": 1.08, "PBEsol": 1.3, "LDA": 1.36, "HSE06": 1.12}, "e31_C_per_m2": {"r²SCAN+rVV10": -0.8, "r²SCAN": -0.79, "PBEsol": -0.87, "LDA": -0.89, "HSE06": -0.84}, "e15_C_per_m2": {"r²SCAN+rVV10": -0.81, "r²SCAN": -0.77, "PBEsol": -0.85, "LDA": -0.91, "HSE06": -0.77}, "d33_pm_per_V": {"r²SCAN+rVV10": 9.6, "r²SCAN": 9.3, "PBEsol": 12.1, "LDA": 11.9, "HSE06": 9.9}, "d31_pm_per_V": {"r²SCAN+rVV10": -5.7, "r²SCAN": -5.5, "PBEsol": -7.1, "LDA": -6.9, "HSE06": -5.9}, "d15_pm_per_V": {"r²SCAN+rVV10": -18.8, "r²SCAN": -17.4, "PBEsol": -21.5, "LDA": -22.6, "HSE06": -17.0}, "d33f_pm_per_V": {"r²SCAN+rVV10": 4.81, "r²SCAN": 4.61, "PBEsol": 5.76, "LDA": 5.74, "HSE06": 4.76}, "e31f_C_per_m2": {"r²SCAN+rVV10": -1.29, "r²SCAN": -1.25, "PBEsol": -1.45, "LDA": -1.5, "HSE06": -1.33}, "thickness_coupling_kt2_percent": {"r²SCAN+rVV10": 3.4, "r²SCAN": 3.0, "PBEsol": 4.3, "LDA": 4.6, "HSE06": 3.3}, "C33_GPa": {"r²SCAN+rVV10": 239, "r²SCAN": 234, "PBEsol": 225, "LDA": 238, "HSE06": 235}, "C11_GPa": {"r²SCAN+rVV10": 201, "r²SCAN": 200, "PBEsol": 188, "LDA": 197, "HSE06": 201}, "C12_GPa": {"r²SCAN+rVV10": 114, "r²SCAN": 111, "PBEsol": 107, "LDA": 113, "HSE06": 109}, "C13_GPa": {"r²SCAN+rVV10": 102, "r²SCAN": 100, "PBEsol": 100, "LDA": 106, "HSE06": 101}, "C44_GPa": {"r²SCAN+rVV10": 43, "r²SCAN": 44, "PBEsol": 40, "LDA": 40, "HSE06": 45}, "sound_speed_along_c_km_per_s": {"r²SCAN+rVV10": 7.12, "r²SCAN": 7.07, "PBEsol": 6.93, "LDA": 7.05, "HSE06": 7.07}, "gap_eV": {"r²SCAN+rVV10": 2.14, "r²SCAN": 2.17, "PBEsol": 1.72, "LDA": 1.75, "HSE06": 2.92}, "lattice_constants_A": {"r²SCAN+rVV10": [3.377, 5.401], "r²SCAN": [3.386, 5.41], "PBEsol": [3.377, 5.388], "LDA": [3.347, 5.349], "HSE06": [3.383, 5.394]}, "what_explains_them_in_r²SCAN+rVV10": {"c_over_a": 1.599, "mean_u": 0.383, "least_and_most_buckling_of_a_column_A": [0.2, 0.9], "volume_per_cation_site_A3": 26.68, "density_g_per_cm3": 4.874, "by_element": {"Al": {"coordination": 3.9, "bond_A": 1.93, "bader_charge_e": 2.47, "born_charge_11_33_e": [2.64, 2.75], "shift_against_N_pm_per_MV_per_cm": 0.41, "shift_against_N_pm_per_percent_of_strain": 0.51}, "La": {"coordination": 4.0, "bond_A": 2.372, "bader_charge_e": 1.79, "born_charge_11_33_e": [3.86, 3.92], "shift_against_N_pm_per_MV_per_cm": 0.74, "shift_against_N_pm_per_percent_of_strain": 1.83}, "N": {"coordination": 3.0, "bond_A": 1.955, "bader_charge_e": -2.24, "born_charge_11_33_e": [-3.05, -3.14]}}, "largest_shear_stress_that_the_held_shape_leaves_GPa": 1.7, "effective_polar_frequency_11_33_per_cm": [404, 383], "ions'_part_of_the_permittivity_33": {"linear": 11.8, "between fields of ±1 MV/cm": 11.77}, "with_the_ions_clamped": {"e33_C_per_m2": -0.74, "C33_GPa": 337}, "ions'_part_of_e33_C_per_m2": {"linear": 1.89, "between strains of ±0.5%": 1.89}}}}, "changes": {"from": "AlN, stress-free", "the wurtzite phase's static permittivity along c": {"r²SCAN+rVV10": 8.64, "r²SCAN": 8.85, "PBEsol": 8.92, "LDA": 8.87, "HSE06": 8.34, "methods_agree_on_the_sign": "yes"}, "the wurtzite phase's e33, in C/m²": {"r²SCAN+rVV10": -0.36, "r²SCAN": -0.38, "PBEsol": -0.29, "LDA": -0.28, "HSE06": -0.41, "methods_agree_on_the_sign": "yes"}, "the wurtzite phase's d33 with its plane clamped, in pm/V": {"r²SCAN+rVV10": 0.89, "r²SCAN": 0.8, "PBEsol": 1.28, "LDA": 1.31, "HSE06": 0.74, "methods_agree_on_the_sign": "yes"}, "the wurtzite phase's thickness coupling kt², in %": {"r²SCAN+rVV10": -3.4, "r²SCAN": -3.4, "PBEsol": -3.3, "LDA": -3.3, "HSE06": -3.8, "methods_agree_on_the_sign": "yes"}, "the wurtzite phase's C33, in GPa": {"r²SCAN+rVV10": -145, "r²SCAN": -150, "PBEsol": -129, "LDA": -133, "HSE06": -146, "methods_agree_on_the_sign": "yes"}}, "r²SCAN+rVV10_structure_of_the_wurtzite_phase": {"cell_A": [[10.132, 0.0, 0.0], [0.0, 11.7, 0.0], [0.0, 0.0, 10.802]], "fractional_positions": {"Al": "0.9970 0.0249 0.9894; 0.1663 0.2417 0.9953; 0.9955 0.1523 0.2353; 0.9945 0.0205 0.5005; 0.1364 0.2629 0.4999; 0.9870 0.1724 0.7439; 0.1535 0.4114 0.7518; 0.9922 0.6816 0.2815; 0.1575 0.9361 0.2701; 0.9844 0.5011 0.5245; 0.9822 0.6700 0.7512; 0.1516 0.9207 0.7578; 0.3253 0.1691 0.2665; 0.5131 0.4045 0.2577; 0.5280 0.2500 0.4589; 0.3322 0.4915 0.0095; 0.4974 0.7390 0.9931; 0.5271 0.9217 0.2626; 0.5285 0.7506 0.5074; 0.5181 0.9007 0.7371; 0.8216 0.2442 0.9678; 0.6835 0.1497 0.2650; 0.6912 0.9924 0.4957; 0.8357 0.2483 0.5094; 0.6733 0.1537 0.7178; 0.8294 0.4130 0.7317; 0.6441 0.4962 0.9844; 0.8498 0.9231 0.2673; 0.6870 0.5055 0.5125; 0.8317 0.7516 0.5156; 0.6757 0.6679 0.7396; 0.8453 0.9253 0.7358", "La": "0.1509 0.4037 0.2440; 0.9749 0.4837 0.9847; 0.1214 0.7642 0.0157; 0.1581 0.7720 0.5072; 0.3405 0.9860 0.0110; 0.5138 0.2623 0.0301; 0.3616 0.0158 0.4897; 0.3207 0.1610 0.7343; 0.5227 0.3926 0.7429; 0.3477 0.6760 0.2399; 0.3376 0.4802 0.4939; 0.3428 0.6733 0.7618; 0.6687 0.0069 0.9941; 0.8247 0.3987 0.2667; 0.7973 0.7670 0.9941; 0.6803 0.6629 0.2534", "N": "0.0014 0.9992 0.1824; 0.1626 0.2106 0.1721; 0.9869 0.1776 0.4261; 0.1213 0.4184 0.4562; 0.0022 0.0137 0.6808; 0.1248 0.2626 0.6782; 0.9954 0.1821 0.9270; 0.1845 0.3999 0.9445; 0.9788 0.5416 0.1992; 0.1483 0.7732 0.2531; 0.9709 0.6550 0.4584; 0.1474 0.9625 0.4369; 0.9937 0.5017 0.7102; 0.1323 0.7619 0.7333; 0.9637 0.6629 0.9201; 0.1426 0.9489 0.9281; 0.3471 0.0029 0.2447; 0.5118 0.2335 0.2555; 0.3114 0.2228 0.4335; 0.5573 0.4136 0.4278; 0.3330 0.9527 0.7060; 0.5202 0.2125 0.6338; 0.3266 0.1738 0.9473; 0.4826 0.4337 0.9443; 0.3569 0.4662 0.1922; 0.5231 0.7919 0.1573; 0.3662 0.6830 0.4637; 0.5495 0.8986 0.4340; 0.3108 0.4785 0.7029; 0.5375 0.7540 0.6767; 0.3310 0.6573 0.9951; 0.5159 0.8771 0.9072; 0.6854 0.9975 0.2214; 0.8264 0.2154 0.1565; 0.6933 0.1584 0.4391; 0.8350 0.4118 0.4866; 0.6775 0.9931 0.6786; 0.8292 0.2449 0.6841; 0.6676 0.1770 0.8916; 0.7801 0.3979 0.9105; 0.6460 0.4728 0.1586; 0.8610 0.7737 0.2118; 0.6816 0.6638 0.4654; 0.8521 0.9172 0.4510; 0.6918 0.5161 0.6829; 0.8334 0.7590 0.6960; 0.6307 0.6454 0.9179; 0.8611 0.9437 0.9103"}}, "run_times": ["one phase's search with PET-MAD, and its r²SCAN+rVV10 relaxations in our DFT code (96 atoms): 301 s on 4 vCPUs (AMD EPYC).", "one phase's search with PET-MAD, and its r²SCAN+rVV10 relaxations in our DFT code (96 atoms): 223 s on 8 vCPUs (AMD EPYC).", "r²SCAN+rVV10 relaxations and responses to fields and strains, for 1 phase, in our DFT code (96 atoms): 1,776 s on 8 vCPUs (AMD EPYC).", "the phases relaxed again in r²SCAN, in our DFT code, with steps from PET-MAD (96 atoms): 115 s on 4 vCPUs (AMD EPYC).", "r²SCAN relaxations and responses to fields and strains, for 1 phase, in our DFT code (96 atoms): 961 s on 8 vCPUs (AMD EPYC).", "the phases relaxed again in PBEsol, in our DFT code, with steps from PET-MAD (96 atoms): 80 s on 4 vCPUs (AMD EPYC).", "PBEsol relaxations and responses to fields and strains, for 1 phase, in our DFT code (96 atoms): 773 s on 8 vCPUs (AMD EPYC).", "the phases relaxed again in LDA, in our DFT code, with steps from PET-MAD (96 atoms): 94 s on 4 vCPUs (AMD EPYC).", "LDA relaxations and responses to fields and strains, for 1 phase, in our DFT code (96 atoms): 659 s on 8 vCPUs (AMD EPYC).", "HSE06 relaxations and responses to fields and strains, for 1 phase, in our DFT code (96 atoms): 200 s on one H100."]}